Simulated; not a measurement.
{"material": "amorphous SiO₂/largely crystalline HfO₂ with an oxide layer of 75% Ga and 25% Be", "family": "dipole layers between amorphous silica and largely crystalline hafnia", "design": {"dopant": "Be", "codopant": "Ga", "share": 75}, "added_cations_1e14_per_cm2": {"Be": 1.81, "Ga": 5.44}, "method": "Learned potentials made this structure. NEP89 quenched the two films, and PET-MAD relaxed them, and then, with every mass set to 25 u, melted the middle of the stack at 5000 K, held it at 3200 K for 4.5 ps, cooled it to 1400 K in 9 ps and then to 100 K, and relaxed it. r²SCAN at 500 eV (PAW, Γ point, dipole correction) then relaxed it for up to 12 steps, towards 0.12 eV/Å. Atoms tagged 0 stayed where the potentials put them, and those tagged 2 moved as one body. The undoped stacks' and crystalline oxides' values were calculated beforehand in the DFT code, with the same PAW files. A threshold shift is the vacuum step of a blank, which is the same stack with a layer of HfO₂, less this stack's.", "check_against_measurements": "This method missed its check: for six elements, differences between mean shifts were 0.32 V off, where 0.25 was allowed and predicting no change gives 0.44. That supports a large change's direction, and not its size. The other quantities are unchecked. No measured shift was compared for Be. No measured shift was compared for Ga.", "limits": "There is no silicon channel, gate metal or fixed charge, and the layer was put at the interface by hand. The potentials have no explicit long-range electrostatics. PET-MAD's energies favour large dipoles more than r²SCAN's do, so it probably exaggerates differences between layers. The slab's free faces can set its gap. The melt's height is fixed by an assumed volume for each oxide, which the added thickness mostly repeats.", "note": "This is one small glass. Its step scatters from glass to glass by 0.6 to 1.2 V, depending on the layer, so only the mean of many is a prediction. A state's shares are as the DFT code divides it among the atoms, and another division would give other shares.", "zero_of_the_shifts": "The blank only adds HfO₂ to HfO₂, which should shift nothing, yet its vacuum step lies 0.26 ± 0.05 V from that of the stack with no layer, for an unknown cause. So the zero of these shifts is unsure by about that much, and those from the blank were mostly more negative than the measured ones.", "threshold_shift_of_all_cells_V": {"mean": 0.163, "standard_error": 0.08, "cells": 128, "mean_from_the_stack_with_no_layer": 0.428}, "r2SCAN": {"vacuum_step_hafnia_less_silica_eV": -1.869, "slab_gap_eV": 3.594, "highest_filled_state_shares": {"O": 0.94, "Si": 0.03, "Hf": 0.0, "Ga": 0.01, "Be": 0.01}, "lowest_empty_state_shares": {"O": 0.52, "Si": 0.01, "Hf": 0.11, "Ga": 0.36, "Be": 0.01}, "threshold_shift_V": 0.345, "largest_force_left_eV_per_angstrom": 0.063, "dopants": {"Be": {"effective_coordination_number": 2.8, "oxygen_bond_angstrom": 1.552, "share_of_its_oxygens_on_Si": 0.67, "share_of_its_oxygens_on_Hf": 0.33}, "Ga": {"effective_coordination_number": 4.06, "oxygen_bond_angstrom": 1.882, "share_of_its_oxygens_on_Si": 0.24, "share_of_its_oxygens_on_Hf": 0.67}}, "Si_O_Si_bridges": 44, "oxygens_on_one_Si": 8, "O_O_bonds": 0}, "structure_from_the_learned_potentials": {"cell_angstrom": [10.5, 10.5, 28.0], "elements": "O Si Si O O O Si O O O O Si O Si Si O Si Si O O O Si Si O O O O O O O O O Si O O O Si Si O O O Si O O O O Si O Si O Si O O O O Si O O Si Si O O Si Si O O Si O Si O O O Hf O O Hf O O Hf O O O Hf Hf Hf O O Hf O O Hf O O Hf O O O Hf O O O O O O Hf Hf O O O O O O O O O O O Hf Hf O O O O O O Hf Hf O O Hf O O Hf Hf Hf O O O O Hf O Hf Hf Hf O O O O O Ga Ga O O Ga Ga O O Ga Be O Be O Ga", "tags": "1101111001111010111110111011011110010100000000110000011001111100100100001221221122211221221112221111111221112112122212211121221222112222211112211111111111111111111", "positions_angstrom": [[1.54, 2.705, 9.638], [1.895, 8.157, 9.262], [0.545, 3.571, 8.747], [0.387, 2.769, 12.193], [10.181, 4.393, 9.856], [7.082, 2.787, 12.491], [4.305, 3.855, 12.914], [4.433, 6.752, 5.16], [5.133, 9.379, 5.656], [8.753, 9.686, 10.746], [4.865, 5.526, 9.379], [9.448, 5.515, 10.731], [5.831, 0.859, 13.882], [8.955, 9.348, 6.797], [3.7, 1.04, 11.412], [5.259, 4.156, 5.216], [0.642, 7.7, 11.767], [8.686, 9.282, 12.305], [9.164, 6.176, 17.024], [4.758, 1.07, 10.19], [8.24, 5.035, 11.74], [8.358, 6.497, 8.05], [3.519, 8.554, 11.55], [7.468, 2.508, 15.167], [5.414, 4.661, 12.02], [4.256, 7.725, 7.598], [8.811, 6.539, 9.616], [0.074, 6.184, 11.698], [6.817, 6.023, 7.974], [3.944, 2.399, 12.276], [10.092, 8.524, 12.67], [6.107, 9.294, 10.104], [5.932, 0.208, 9.385], [9.848, 2.943, 7.773], [9.446, 10.3, 8.011], [4.823, 7.679, 11.691], [4.066, 5.213, 5.594], [0.844, 1.923, 10.918], [5.896, 3.523, 7.626], [5.955, 1.586, 5.701], [10.474, 4.151, 5.483], [6.244, 3.152, 6.08], [1.408, 8.662, 7.834], [2.59, 8.597, 5.593], [10.284, 9.016, 5.871], [8.441, 7.936, 7.37], [6.898, 4.114, 11.552], [10.059, 1.241, 10.188], [6.064, 0.06, 6.314], [7.864, 3.404, 5.894], [1.165, 8.214, 6.301], [2.559, 4.74, 5.146], [1.379, 4.453, 7.65], [7.432, 0.921, 9.363], [2.087, 0.907, 11.25], [1.242, 4.994, 6.098], [0.971, 6.608, 6.129], [2.476, 6.631, 9.153], [6.479, 2.297, 13.94], [8.929, 0.282, 9.534], [0.612, 8.22, 10.229], [6.862, 3.98, 9.931], [9.262, 3.897, 6.558], [3.867, 6.323, 8.387], [3.069, 8.98, 10.032], [5.434, 0.229, 7.814], [4.122, 8.143, 5.999], [8.052, 8.368, 15.531], [6.134, 4.733, 8.688], [9.126, 5.378, 7.2], [7.634, 10.082, 6.157], [3.843, 5.244, 7.193], [3.998, 2.328, 17.659], [5.657, 7.628, 21.037], [5.656, 10.351, 20.843], [1.694, 0.845, 15.35], [9.156, 7.627, 21.035], [7.408, 5.141, 22.798], [2.084, 4.693, 15.293], [8.464, 0.53, 16.846], [9.159, 10.35, 20.844], [0.406, 2.7, 22.848], [9.156, 3.848, 22.425], [9.188, 4.784, 18.679], [7.379, 2.293, 17.22], [3.906, 5.142, 22.798], [9.154, 2.377, 21.035], [4.059, 7.501, 17.356], [3.906, 7.95, 22.85], [7.406, 2.7, 22.854], [9.074, 10.296, 18.706], [0.427, 0.484, 19.114], [0.394, 3.734, 18.876], [9.158, 9.097, 22.427], [0.407, 7.949, 22.85], [0.407, 10.392, 22.801], [0.165, 10.229, 15.372], [2.016, 4.778, 18.664], [2.449, 0.959, 17.201], [5.969, 6.218, 17.187], [7.488, 6.266, 19.18], [7.423, 9.025, 18.983], [9.594, 8.558, 17.823], [0.405, 5.142, 22.798], [2.157, 3.847, 22.425], [7.586, 7.637, 17.519], [3.895, 6.288, 18.948], [3.864, 5.87, 15.803], [7.406, 10.39, 22.8], [3.905, 1.002, 19.232], [5.239, 3.479, 14.278], [9.158, 5.101, 20.841], [4.0, 9.002, 18.897], [2.157, 10.35, 20.843], [5.657, 5.102, 20.842], [5.657, 2.376, 21.038], [7.446, 1.079, 19.14], [5.657, 3.848, 22.425], [7.406, 6.512, 21.325], [7.383, 3.697, 18.871], [2.595, 3.612, 16.896], [0.42, 6.296, 19.186], [2.157, 2.376, 21.036], [5.596, 1.098, 17.247], [3.907, 2.7, 22.851], [3.906, 1.261, 21.326], [5.742, 4.898, 18.762], [7.407, 7.949, 22.852], [2.156, 5.101, 20.842], [2.157, 9.097, 22.426], [0.007, 4.675, 14.515], [2.017, 8.431, 17.542], [0.406, 6.512, 21.324], [5.657, 9.098, 22.427], [0.405, 1.261, 21.325], [2.156, 7.628, 21.034], [3.906, 10.391, 22.802], [1.457, 5.879, 16.889], [2.187, 7.904, 12.282], [2.284, 10.131, 18.73], [5.292, 8.275, 14.479], [7.406, 1.262, 21.327], [3.906, 6.512, 21.324], [5.704, 10.128, 18.695], [3.179, 10.339, 14.767], [5.593, 3.655, 16.985], [1.481, 2.703, 14.624], [7.386, 8.2, 12.414], [8.879, 3.69, 16.884], [4.763, 9.933, 14.058], [6.947, 7.612, 14.213], [8.476, 10.368, 13.472], [3.945, 3.743, 19.063], [5.558, 5.057, 15.622], [0.455, 7.327, 17.597], [7.21, 5.724, 14.8], [3.046, 4.653, 13.476], [8.956, 4.976, 15.516], [6.135, 8.347, 11.281], [5.727, 8.665, 17.202], [0.457, 3.328, 13.59], [3.975, 10.065, 12.211], [8.874, 10.055, 15.246]]}, "structure_after_r2SCAN": {"cell_angstrom": [10.5, 10.5, 28.0], "elements": "O Si Si O O O Si O O O O Si O Si Si O Si Si O O O Si Si O O O O O O O O O Si O O O Si Si O O O Si O O O O Si O Si O Si O O O O Si O O Si Si O O Si Si O O Si O Si O O O Hf O O Hf O O Hf O O O Hf Hf Hf O O Hf O O Hf O O Hf O O O Hf O O O O O O Hf Hf O O O O O O O O O O O Hf Hf O O O O O O Hf Hf O O Hf O O Hf Hf Hf O O O O Hf O Hf Hf Hf O O O O O Ga Ga O O Ga Ga O O Ga Be O Be O Ga", "tags": "1101111001111010111110111011011110010100000000110000011001111100100100001221221122211221221112221111111221112112122212211121221222112222211112211111111111111111111", "positions_angstrom": [[1.562, 2.677, 9.588], [1.936, 8.169, 9.243], [0.545, 3.571, 8.747], [0.473, 2.74, 12.143], [10.222, 4.389, 9.863], [7.215, 2.72, 12.306], [4.472, 3.839, 12.784], [4.433, 6.752, 5.16], [5.133, 9.379, 5.656], [8.808, 9.638, 10.646], [4.862, 5.509, 9.381], [9.524, 5.545, 10.704], [5.987, 0.824, 13.729], [8.955, 9.348, 6.797], [3.766, 1.027, 11.355], [5.259, 4.156, 5.216], [0.718, 7.725, 11.737], [8.76, 9.286, 12.204], [9.471, 6.193, 16.783], [4.812, 1.079, 10.139], [8.346, 5.045, 11.727], [8.358, 6.497, 8.05], [3.592, 8.555, 11.498], [7.703, 2.498, 14.943], [5.581, 4.662, 11.928], [4.256, 7.725, 7.598], [8.86, 6.555, 9.602], [0.169, 6.208, 11.646], [6.817, 6.023, 7.974], [4.033, 2.392, 12.194], [10.141, 8.518, 12.634], [6.158, 9.288, 10.052], [5.976, 0.208, 9.357], [9.848, 2.943, 7.773], [9.446, 10.3, 8.011], [4.892, 7.674, 11.652], [4.066, 5.213, 5.594], [0.901, 1.888, 10.871], [5.896, 3.523, 7.626], [5.955, 1.586, 5.701], [10.474, 4.151, 5.483], [6.244, 3.152, 6.08], [1.408, 8.662, 7.834], [2.59, 8.597, 5.593], [10.284, 9.016, 5.871], [8.441, 7.936, 7.37], [7.046, 4.1, 11.463], [10.09, 1.228, 10.177], [6.064, 0.06, 6.314], [7.864, 3.404, 5.894], [1.165, 8.214, 6.301], [2.559, 4.74, 5.146], [1.379, 4.453, 7.65], [7.46, 0.941, 9.357], [2.154, 0.88, 11.209], [1.242, 4.994, 6.098], [0.971, 6.608, 6.129], [2.48, 6.63, 9.157], [6.662, 2.249, 13.772], [8.954, 0.294, 9.504], [0.668, 8.278, 10.221], [6.988, 4.004, 9.852], [9.262, 3.897, 6.558], [3.867, 6.323, 8.387], [3.138, 8.978, 9.985], [5.434, 0.229, 7.814], [4.122, 8.143, 5.999], [8.324, 8.354, 15.314], [6.134, 4.733, 8.688], [9.126, 5.378, 7.2], [7.634, 10.082, 6.157], [3.843, 5.244, 7.193], [4.332, 2.358, 17.422], [6.035, 7.646, 20.774], [6.034, 10.369, 20.58], [1.934, 0.848, 15.166], [9.535, 7.645, 20.772], [7.787, 5.159, 22.535], [2.34, 4.713, 15.101], [8.786, 0.545, 16.61], [9.537, 10.369, 20.581], [0.784, 2.718, 22.585], [9.535, 3.866, 22.162], [9.541, 4.797, 18.418], [7.715, 2.313, 16.983], [4.284, 5.16, 22.535], [9.533, 2.395, 20.772], [4.435, 7.547, 17.066], [4.284, 7.968, 22.587], [7.784, 2.718, 22.59], [9.435, 10.321, 18.453], [0.789, 0.497, 18.868], [0.756, 3.777, 18.621], [9.536, 9.115, 22.164], [0.786, 7.968, 22.587], [0.786, 10.41, 22.538], [0.43, 10.204, 15.142], [2.381, 4.823, 18.415], [2.749, 1.024, 16.987], [6.3, 6.257, 16.943], [7.847, 6.286, 18.932], [7.799, 9.064, 18.766], [9.943, 8.584, 17.563], [0.784, 5.16, 22.535], [2.536, 3.865, 22.162], [7.937, 7.664, 17.314], [4.249, 6.314, 18.676], [4.162, 5.874, 15.6], [7.785, 10.408, 22.537], [4.269, 1.014, 18.977], [5.42, 3.432, 14.132], [9.537, 5.119, 20.578], [4.359, 9.029, 18.621], [2.536, 10.368, 20.58], [6.036, 5.12, 20.579], [6.036, 2.395, 20.775], [7.819, 1.116, 18.89], [6.036, 3.866, 22.162], [7.784, 6.531, 21.062], [7.737, 3.729, 18.619], [2.941, 3.662, 16.685], [0.783, 6.342, 18.933], [2.536, 2.394, 20.772], [5.933, 1.129, 17.007], [4.285, 2.719, 22.588], [4.285, 1.279, 21.063], [6.086, 4.925, 18.511], [7.786, 7.967, 22.589], [2.534, 5.119, 20.579], [2.535, 9.115, 22.163], [0.268, 4.705, 14.318], [2.366, 8.465, 17.288], [0.784, 6.53, 21.061], [6.036, 9.116, 22.164], [0.784, 1.28, 21.062], [2.535, 7.646, 20.771], [4.285, 10.409, 22.538], [1.749, 5.912, 16.648], [2.259, 7.935, 12.252], [2.644, 10.156, 18.474], [5.472, 8.222, 14.449], [7.784, 1.28, 21.064], [4.284, 6.531, 21.061], [6.063, 10.158, 18.444], [3.411, 10.288, 14.68], [5.93, 3.685, 16.762], [1.733, 2.717, 14.481], [7.461, 8.215, 12.32], [9.23, 3.688, 16.622], [4.97, 9.872, 13.938], [7.134, 7.581, 14.097], [8.594, 10.426, 13.322], [4.308, 3.752, 18.839], [5.83, 5.05, 15.406], [0.808, 7.375, 17.343], [7.467, 5.701, 14.588], [3.243, 4.699, 13.292], [9.222, 5.01, 15.29], [6.199, 8.334, 11.214], [6.112, 8.706, 16.992], [0.669, 3.344, 13.492], [4.07, 10.058, 12.141], [9.139, 10.048, 15.034]]}, "run_times": ["melt and quench of 2 cells with the learned potential PET-MAD, 64 runs (163 atoms): 2,956 to 6,486 s each on 4 vCPUs (AMD EPYC).", "r²SCAN relaxation, 128 runs (163 atoms): 114 to 1,093 s each on 16 vCPUs (AMD EPYC, Intel Xeon).", "HSE06 single point, 4 runs (163 atoms): 380 to 1,127 s each on 16 vCPUs (AMD EPYC, Intel Xeon)."]}